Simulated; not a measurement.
{"material": "Hf0.5Zr0.5O2, as a (001) film at -1% biaxial strain", "series": ["Hf0.5Zr0.5O2, in a cell of 32 formula units, as a (001) film: the strain changes", "Fluorite oxides, in a cell of 32 formula units, as a (001) film at -1% strain: the host changes", "Hf0.5Zr0.5O2, in a cell of 32 formula units, as a film at -1% strain: the film's plane changes"], "method": "Plane-wave PAW DFT in our DFT code, with static nuclei, in a neutral periodic cell of 32 formula units, Hf16Zr16O64. Structures were searched with the learned potential PET-MAD, which also proposed the steps, and relaxed on r²SCAN+rVV10's forces at the k-point (¼, ¼, ¼). Values in r²SCAN, PBEsol and LDA are each relaxed again in that functional, on its own lattice, and HSE06's are single points on the r²SCAN+rVV10 structures. Energies, gaps and charges are taken on four k-points that include Γ, after a search for lower electronic states, which also tries spin in the main method, and in the others if the gap is narrow. A gap is between the last filled and the first empty level there, a defect's included. The smooth cutoff is centred at 570 eV, or 510 eV in HSE06. The film is a bulk cell with no surfaces, whose plane is held at this strain from the same composition's stress-free polar phase (positive is tensile). It can stretch and shear out of that plane. The polar phase's long axis is a, its polar and spacer layers alternate along b, and its polar axis is c. Space groups are those of the pure oxides. The starting state was tested for a plateau by relaxing its atoms further, towards 0.001 eV/Å, and then its cell if they moved, and any fall of over 0.5 meV per formula unit was kept. The reversed states and any minimum on a route weren't tested so. The cations are in one fixed quasi-random arrangement. VASP 6.6.1 repeated the r²SCAN+rVV10 points at (¼, ¼, ¼) and 600 eV. Coordinations are Hoppe's effective ones, with their weighted bond lengths. Uniform reversal is a climbing elastic band on which the rows of anions along c are held in step, as is the ions' net shift along a and b. The atoms are otherwise free. A barrier is its top over the starting state. That top wasn't tested for a second unstable direction, so a lower way may lie beside it. The polarisation is half the charge that a reversal moves along c, by Berry phases. Those phases, and the images' and the reversed state's energies, are at (¼, ¼, ¼). The steepest slope is the field along c at which the band's own path would run downhill throughout. Nothing is relaxed in a field, so it only estimates the intrinsic coercive field. Real films switch by nuclei and moving walls, at lower fields. The free path holds no atoms, and its barrier depends on the cell's size. It was searched with PET-MAD, on which its way between the saddles rests. The other methods have only the saddle that is highest in the main one.", "known_errors": ["The checks against measurements give mean differences, for r²SCAN+rVV10 unless another method is named. Our marks were set beforehand. A value's is in brackets, and changes between compositions or stresses have to be within 50% of their size, with 80% going the right way.", "The polarisation by the tetragonal route, against spontaneous ones inferred from Y-doped HfO2 films: 12% off on 3 values (mark 20%). This met our marks.", "That polarisation, against √3 times the remanent one of (111) HfO2 films with Ce, Y or Zr: 2.1 times as large on 5 values (mark 20%); the changes are 46% off; 2 of 2 go the right way. This missed our marks. A remanent value counts only the part of a film that is polar and switches.", "The steepest slope of a uniform reversal's energy against its polarisation, on the route where it's least, against the coercive fields along c of (111) HfO2 films with Ce, Y or Zr: 7.7 times as large on 5 values (mark 50%). This missed our marks. Films switch by nuclei and moving walls.", "Barriers have no measured values. Other dopants weren't checked, nor the effects of vacancies or strain.", "VASP's r²SCAN+rVV10 differs by 4% on 22 barriers (of 74 meV per formula unit on average).", "In undoped crystals, on 24 barriers (of 106 meV per formula unit on average), the differences from the RPA are 5% for r²SCAN+rVV10, 7% for r²SCAN, 5% for PBEsol, 9% for LDA and 12% for HSE06.", "The free path is searched twice, the second time harder, and the lower sound one is kept. ", "Our DFT code warns that the Berry phases' mesh is coarse, but 2×2×4 k-points changed 15 polarisations by 0.3% at most.", "Another quasi-random arrangement of the dopants changed 48 uniform barriers by 11% on average, and 37 meV per formula unit at most."], "starting_state": {"r²SCAN+rVV10": {"a_b_c_A": [5.198, 4.989, 5.096], "volume_per_cation_site_A3": 33.04, "by_element": {"Hf": {"coordination": 6.8, "bond_A": 2.126, "bader_charge_e": 2.73}, "Zr": {"coordination": 6.8, "bond_A": 2.137, "bader_charge_e": 2.69}, "O": {"coordination": 3.4, "bond_A": 2.13, "bader_charge_e": -1.35}}, "mean_anion_shifts_from_fluorite_A": {"tetragonal_along_a": 0.347, "polar_along_c": 0.295, "antipolar_along_c": 0.292}, "mean_stress_in_the_plane_GPa": -5.0}, "gap_eV": {"r²SCAN+rVV10": 4.6, "HSE06": 5.74}}, "uniform_reversal": {"by the tetragonal structure": {"motion": "The threefold oxygens go back through their fluorite sites, and the same layers end polar.", "barrier_meV_per_formula_unit": {"r²SCAN+rVV10": 65.2, "r²SCAN": 64.4, "PBEsol": 61.3, "LDA": 58.4, "HSE06": 61.3, "r²SCAN+rVV10 in VASP": 66.8}, "polarisation_uC_per_cm2": {"r²SCAN+rVV10": 57.2, "r²SCAN": 55.5, "PBEsol": 57.6, "LDA": 59.4}, "steepest_slope_as_a_field_there_and_back_MV_per_cm": {"r²SCAN+rVV10": [15.4, 15.4], "r²SCAN": [15.0, 15.0], "PBEsol": [14.5, 14.5], "LDA": [14.9, 14.8]}, "reversed_state's_energy_meV_per_formula_unit": {"r²SCAN+rVV10": -0.1, "r²SCAN": -0.1, "PBEsol": -0.1, "LDA": -0.1}, "r²SCAN+rVV10": {"tetragonal_minimum": "yes", "anions'_mean_travel_against_the_cations_A": 0.591, "effective_charge_of_an_anion_over_that_travel_e": -2.0, "images": {"charge_switched_uC_per_cm2": [0.0, 7.3, 14.6, 22.9, 33.7, 42.7, 57.2, 71.7, 80.8, 91.5, 99.7, 107.1, 114.4], "energy_meV_per_formula_unit": [0.0, 9.4, 31.2, 54.4, 65.2, 60.7, 54.0, 60.6, 65.2, 54.4, 31.2, 9.4, -0.1], "largest_force_left_eV_per_A": 0.04}}, "top": {"r²SCAN+rVV10": {"a_b_c_A": [5.198, 4.989, 5.105], "angles_deg": [89.9, 90.2, 90.0], "volume_per_cation_site_A3": 33.1, "by_element": {"Hf": {"coordination": 6.4, "bond_A": 2.118, "bader_charge_e": 2.73}, "Zr": {"coordination": 6.5, "bond_A": 2.133, "bader_charge_e": 2.7}, "O": {"coordination": 3.2, "bond_A": 2.125, "bader_charge_e": -1.36}}, "mean_anion_shifts_from_fluorite_A": {"tetragonal_along_a": 0.287, "polar_along_c": 0.112, "antipolar_along_c": 0.078}, "mean_stress_in_the_plane_GPa": -5.1}, "gap_eV": {"r²SCAN+rVV10": 4.9, "HSE06": 6.05}}}, "with the layers changing roles": {"motion": "The spacer layers turn polar as the polar ones turn into spacers. Halfway is the Pbcn structure, or the tetragonal one where the antipolar shift vanishes.", "barrier_meV_per_formula_unit": {"r²SCAN+rVV10": 65.2, "r²SCAN": 64.3, "PBEsol": 61.3, "LDA": 58.4, "HSE06": 61.1, "r²SCAN+rVV10 in VASP": 66.8}, "polarisation_uC_per_cm2": {"r²SCAN+rVV10": 57.2, "r²SCAN": 55.5, "PBEsol": 57.6, "LDA": 59.4}, "steepest_slope_as_a_field_there_and_back_MV_per_cm": {"r²SCAN+rVV10": [15.5, 15.5], "r²SCAN": [15.2, 15.2], "PBEsol": [15.2, 15.1], "LDA": [14.9, 14.8]}, "reversed_state's_energy_meV_per_formula_unit": {"r²SCAN+rVV10": 0.0, "r²SCAN": 0.0, "PBEsol": 0.0, "LDA": -0.1}, "antipolar_shift_near_halfway_A": {"r²SCAN+rVV10": 0.0, "r²SCAN": 0.0, "PBEsol": 0.0, "LDA": 0.0}, "r²SCAN+rVV10": {"anions'_mean_travel_against_the_cations_A": 0.591, "effective_charge_of_an_anion_over_that_travel_e": -2.0, "images": {"charge_switched_uC_per_cm2": [0.0, 9.3, 19.8, 33.5, 39.9, 48.0, 55.4, 65.3, 73.5, 80.7, 94.6, 105.1, 114.3], "energy_meV_per_formula_unit": [0.0, 14.5, 46.8, 65.2, 62.7, 56.8, 54.2, 56.2, 62.0, 65.1, 46.6, 14.4, 0.0], "largest_force_left_eV_per_A": 0.03}}, "top": {"r²SCAN+rVV10": {"a_b_c_A": [5.198, 4.989, 5.105], "angles_deg": [89.9, 90.2, 90.0], "volume_per_cation_site_A3": 33.1, "by_element": {"Hf": {"coordination": 6.4, "bond_A": 2.118, "bader_charge_e": 2.73}, "Zr": {"coordination": 6.4, "bond_A": 2.133, "bader_charge_e": 2.69}, "O": {"coordination": 3.2, "bond_A": 2.125, "bader_charge_e": -1.36}}, "mean_anion_shifts_from_fluorite_A": {"tetragonal_along_a": 0.287, "polar_along_c": 0.113, "antipolar_along_c": 0.078}, "mean_stress_in_the_plane_GPa": -5.1}, "gap_eV": {"r²SCAN+rVV10": 4.9, "HSE06": 6.05}}}, "across the cation planes": {"motion": "The threefold oxygens go on through a plane of cations, by the Pbcm structure. That moves charge the opposite way to the other two routes.", "barrier_meV_per_formula_unit": {"r²SCAN+rVV10": 148.4, "r²SCAN": 159.8, "PBEsol": 153.1, "LDA": 153.1, "HSE06": 178.3, "r²SCAN+rVV10 in VASP": 151.1}, "polarisation_uC_per_cm2": {"r²SCAN+rVV10": 66.4, "r²SCAN": 67.5, "PBEsol": 66.3, "LDA": 66.5}, "steepest_slope_as_a_field_there_and_back_MV_per_cm": {"r²SCAN+rVV10": [16.0, 16.0], "r²SCAN": [16.6, 16.7], "PBEsol": [16.5, 16.5], "LDA": [16.9, 16.9]}, "reversed_state's_energy_meV_per_formula_unit": {"r²SCAN+rVV10": 0.0, "r²SCAN": 0.0, "PBEsol": -0.1, "LDA": -0.1}, "r²SCAN+rVV10": {"anions'_mean_travel_against_the_cations_A": 0.683, "effective_charge_of_an_anion_over_that_travel_e": -2.0, "images": {"charge_switched_uC_per_cm2": [0.0, 8.4, 19.7, 34.1, 49.9, 66.4, 82.9, 98.7, 113.1, 124.4, 132.8], "energy_meV_per_formula_unit": [0.0, 10.1, 41.1, 88.4, 131.1, 148.2, 130.9, 88.1, 40.8, 9.9, 0.0], "largest_force_left_eV_per_A": 0.04}}, "top": {"r²SCAN+rVV10": {"a_b_c_A": [5.198, 4.989, 4.997], "volume_per_cation_site_A3": 32.4, "by_element": {"Hf": {"coordination": 6.0, "bond_A": 2.1, "bader_charge_e": 2.72}, "Zr": {"coordination": 6.0, "bond_A": 2.115, "bader_charge_e": 2.68}, "O": {"coordination": 3.0, "bond_A": 2.094, "bader_charge_e": -1.35}}, "mean_anion_shifts_from_fluorite_A": {"tetragonal_along_a": 0.371, "polar_along_c": 0.625, "antipolar_along_c": 0.625}, "mean_stress_in_the_plane_GPa": -4.2}, "gap_eV": {"r²SCAN+rVV10": 4.66, "HSE06": 5.69}}}}, "easiest_uniform_route": {"r²SCAN+rVV10": "by the tetragonal structure or with the layers changing roles (within 2 meV)", "r²SCAN": "with the layers changing roles or by the tetragonal structure (within 2 meV)", "PBEsol": "by the tetragonal structure or with the layers changing roles (within 2 meV)", "LDA": "by the tetragonal structure or with the layers changing roles (within 2 meV)", "HSE06": "with the layers changing roles or by the tetragonal structure (within 2 meV)", "r²SCAN+rVV10 in VASP": "by the tetragonal structure or with the layers changing roles (within 2 meV)"}, "lowest_free_path_found": {"search": "PET-MAD relaxed 14 paths, towards 3 reversed states. The one that was kept, by its r²SCAN+rVV10 top, began as the route across the cation planes, taken by single rows of oxygen. It has 8 high summits in PET-MAD, of which r²SCAN+rVV10 refined 2.", "barrier_meV_per_formula_unit": {"r²SCAN+rVV10": 33.2, "r²SCAN": 33.3, "PBEsol": 30.4, "LDA": 33.4, "HSE06": 36.0, "r²SCAN+rVV10 in VASP": 33.7}, "PET-MAD": {"deepest_well_on_the_way_under_both_polar_states_meV_per_formula_unit": 22}, "r²SCAN+rVV10": {"barrier_eV_per_cell": 1.06, "barrier_over_the_lowest_uniform_one": 0.51, "rows_of_oxygen_at_the_top": {"under a fifth of the way": 0, "on their way": 4, "over four fifths of the way": 4}}, "top": {"r²SCAN+rVV10": {"a_b_c_A": [5.198, 4.989, 5.11], "angles_deg": [87.6, 89.9, 90.0], "volume_per_cation_site_A3": 33.1, "by_element": {"Hf": {"coordination": 6.7, "bond_A": 2.123, "bader_charge_e": 2.72}, "Zr": {"coordination": 6.7, "bond_A": 2.133, "bader_charge_e": 2.69}, "O": {"coordination": 3.4, "bond_A": 2.124, "bader_charge_e": -1.35}}, "mean_anion_shifts_from_fluorite_A": {"tetragonal_along_a": 0.307, "polar_along_c": 0.857, "antipolar_along_c": 0.857}, "mean_stress_in_the_plane_GPa": -4.3}, "gap_eV": {"r²SCAN+rVV10": 4.67, "HSE06": 5.82}}}, "changes": {"from": "Hf0.5Zr0.5O2, as a (001) film at 0% biaxial strain", "the barrier to uniform reversal by the tetragonal structure, in meV per formula unit": {"r²SCAN+rVV10": 0.7, "r²SCAN": 1.3, "PBEsol": -0.5, "LDA": -2.1, "HSE06": -0.6, "methods_agree_on_the_sign": "too close to tell"}, "the barrier to uniform reversal with the layers changing roles, in meV per formula unit": {"r²SCAN+rVV10": 0.8, "r²SCAN": 1.2, "PBEsol": -0.4, "LDA": -2.1, "HSE06": -0.7, "methods_agree_on_the_sign": "too close to tell"}, "the barrier to uniform reversal across the cation planes, in meV per formula unit": {"r²SCAN+rVV10": -2.1, "r²SCAN": -4.7, "PBEsol": -1.5, "LDA": 2.5, "HSE06": -5.5, "methods_agree_on_the_sign": "no"}, "the barrier on the lowest free path found, in meV per formula unit": {"r²SCAN+rVV10": -2.3, "r²SCAN": -3.0, "PBEsol": -2.0, "LDA": -1.3, "HSE06": -2.9, "methods_agree_on_the_sign": "too close to tell"}, "the polarisation that reverses by the tetragonal structure, in μC/cm²": {"r²SCAN+rVV10": 3.4, "r²SCAN": 3.5, "PBEsol": 3.1, "LDA": 2.8, "methods_agree_on_the_sign": "yes"}, "the polarisation that reverses across the cation planes, in μC/cm²": {"r²SCAN+rVV10": -0.9, "r²SCAN": -1.0, "PBEsol": -0.6, "LDA": -0.3, "methods_agree_on_the_sign": "too close to tell"}}, "r²SCAN+rVV10_structure_at_the_top_by_the_tetragonal_structure": {"cell_A": [[10.396, 0.0, 0.0], [0.0, 9.979, 0.0], [-0.036, 0.017, 10.209]], "fractional_positions": {"Hf": "0.0057 0.0026 0.0120; 0.0063 0.0037 0.5113; 0.9930 0.2468 0.7604; 0.0072 0.5051 0.5113; 0.9934 0.7476 0.2616; 0.2563 0.2472 0.5116; 0.2569 0.7472 0.5119; 0.4940 0.2486 0.2619; 0.4927 0.2490 0.7623; 0.5061 0.5033 0.0117; 0.5062 0.5042 0.5113; 0.4940 0.7473 0.2610; 0.7429 0.0033 0.7611; 0.7566 0.2462 0.0107; 0.7550 0.2471 0.5113; 0.7564 0.7472 0.0109", "Zr": "0.9937 0.2483 0.2633; 0.0040 0.5011 0.0123; 0.9941 0.7483 0.7624; 0.2452 0.0012 0.2631; 0.2438 0.0031 0.7624; 0.2541 0.2478 0.0130; 0.2457 0.5017 0.2633; 0.2441 0.5021 0.7629; 0.2537 0.7473 0.0132; 0.5060 0.0038 0.0122; 0.5052 0.0037 0.5119; 0.4940 0.7487 0.7632; 0.7451 0.0021 0.2622; 0.7441 0.5028 0.2621; 0.7439 0.5009 0.7622; 0.7559 0.7477 0.5125", "O": "0.1463 0.1293 0.1393; 0.1045 0.1333 0.3909; 0.1458 0.1348 0.6396; 0.1017 0.1318 0.8894; 0.0929 0.3840 0.1548; 0.1577 0.3876 0.4076; 0.0875 0.3886 0.6567; 0.1573 0.3859 0.9053; 0.1459 0.6308 0.1413; 0.1046 0.6346 0.3902; 0.1472 0.6334 0.6388; 0.1032 0.6313 0.8903; 0.0916 0.8842 0.1543; 0.1592 0.8881 0.4080; 0.0899 0.8884 0.6554; 0.1568 0.8865 0.9051; 0.3974 0.1169 0.1421; 0.3542 0.1190 0.3908; 0.3962 0.1189 0.6407; 0.3535 0.1200 0.8904; 0.3420 0.3620 0.1558; 0.4081 0.3647 0.4047; 0.3391 0.3625 0.6549; 0.4080 0.3663 0.9036; 0.3974 0.6159 0.1411; 0.3549 0.6184 0.3912; 0.3970 0.6177 0.6399; 0.3538 0.6188 0.8915; 0.3420 0.8613 0.1568; 0.4089 0.8632 0.4046; 0.3407 0.8641 0.6543; 0.4068 0.8658 0.9050; 0.6472 0.1348 0.1401; 0.6040 0.1347 0.3902; 0.6464 0.1340 0.6401; 0.6040 0.1332 0.8888; 0.5899 0.3884 0.1564; 0.6581 0.3879 0.4068; 0.5882 0.3874 0.6554; 0.6576 0.3861 0.9069; 0.6464 0.6345 0.1398; 0.6036 0.6333 0.3894; 0.6462 0.6320 0.6395; 0.6038 0.6325 0.8911; 0.5910 0.8877 0.1568; 0.6590 0.8881 0.4067; 0.5914 0.8880 0.6564; 0.6587 0.8863 0.9049; 0.8971 0.1175 0.1400; 0.8543 0.1189 0.3915; 0.8961 0.1149 0.6408; 0.8530 0.1151 0.8909; 0.8413 0.3644 0.1529; 0.9074 0.3654 0.4061; 0.8383 0.3590 0.6571; 0.9077 0.3611 0.9043; 0.8964 0.6183 0.1407; 0.8554 0.6190 0.3903; 0.8970 0.6154 0.6406; 0.8528 0.6165 0.8913; 0.8412 0.8629 0.1544; 0.9094 0.8659 0.4030; 0.8402 0.8628 0.6565; 0.9086 0.8618 0.9074"}}, "run_times": ["tighter r²SCAN+rVV10 relaxations of the phases in our DFT code, 7 runs (96 atoms): 44 to 124 s each on 8 vCPUs (AMD EPYC, Intel Xeon).", "one route's r²SCAN+rVV10 relaxations and elastic bands in our DFT code, with starts and steps from PET-MAD, 3 runs (96 atoms): 255 to 391 s each on 16 vCPUs (AMD EPYC).", "a search for paths with PET-MAD, and its r²SCAN+rVV10 saddles in our DFT code, 2 runs (96 atoms): 708 to 1,419 s each on 16 vCPUs (AMD EPYC).", "r²SCAN+rVV10 single points in our DFT code, with a search for lower electronic states and Bader charges (96 atoms): 700 s on 16 vCPUs (AMD EPYC).", "the phases, bands and saddle relaxed again in r²SCAN, in our DFT code, with steps from PET-MAD (96 atoms): 706 s on 16 vCPUs (AMD EPYC).", "tighter r²SCAN relaxations of the phases in our DFT code (96 atoms): 676 s on 8 vCPUs (Intel Xeon).", "r²SCAN single points in our DFT code, with a search for lower electronic states (96 atoms): 316 s on 16 vCPUs (AMD EPYC).", "the phases, bands and saddle relaxed again in PBEsol, in our DFT code, with steps from PET-MAD (96 atoms): 484 s on 16 vCPUs (AMD EPYC).", "tighter PBEsol relaxations of the phases in our DFT code (96 atoms): 501 s on 8 vCPUs (Intel Xeon).", "PBEsol single points in our DFT code, with a search for lower electronic states (96 atoms): 81 s on 16 vCPUs (AMD EPYC).", "the phases, bands and saddle relaxed again in LDA, in our DFT code, with steps from PET-MAD (96 atoms): 647 s on 16 vCPUs (AMD EPYC).", "tighter LDA relaxations of the phases in our DFT code (96 atoms): 173 s on 8 vCPUs (AMD EPYC).", "LDA single points in our DFT code, with a search for lower electronic states (96 atoms): 88 s on 16 vCPUs (AMD EPYC).", "HSE06 single points in our DFT code, with a search for lower electronic states (96 atoms): 81 s on one H200.", "r²SCAN+rVV10 single points in our DFT code, with a search for lower electronic states and Berry phases (96 atoms): 827 s on 16 vCPUs (AMD EPYC).", "r²SCAN single points in our DFT code, with a search for lower electronic states and Berry phases (96 atoms): 728 s on 16 vCPUs (AMD EPYC).", "PBEsol single points in our DFT code, with a search for lower electronic states and Berry phases (96 atoms): 200 s on 16 vCPUs (AMD EPYC).", "LDA single points in our DFT code, with a search for lower electronic states and Berry phases (96 atoms): 197 s on 16 vCPUs (AMD EPYC)."]}